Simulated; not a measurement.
{"formula": "C13H14O6", "space_group": "P-1", "property": "electric field gradients and quadrupole couplings", "method": {"name": "r²SCAN+rVV10", "program": "dft", "known_error": "In our tests on 74 crystals, 83 quadrupole couplings of various elements lay typically 10% from the measured ones, and within 25% four times in five, though small ones can be far off."}, "notes": ["The gradients are for atoms at rest. Vzz is the tensor's principal value of largest size. A coupling is the size of eQVzz/h, for the isotope's tabulated quadrupole moment Q (Stone, IAEA, INDC(NDS)-0833, 2021). A site's number counts its element's sites in the structure's order.", "Our tests had no ²H. Where water or a CH₃, NH₃ or NH₄ group turns, a measured coupling is an average, and can be far smaller.", "The remaining notes are on the crystal's structure and ground state.", "In a crystal of molecules, the gap in r²SCAN+rVV10 was typically 35 to 45% narrower than by G₀W₀ in our tests."], "caution": "Some of these results are doubtful; see the notes after them.", "structure": {"cell": {"a": 4.568, "b": 9.524, "c": 13.992, "alpha": 87.2, "beta": 86.18, "gamma": 79.38}, "sites": [["C", "2i", 0.0416, 0.0199, 0.1655], ["C", "2i", 0.0508, 0.3348, 0.9264], ["C", "2i", 0.0665, 0.6776, 0.4755], ["C", "2i", 0.0781, 0.902, 0.1077], ["C", "2i", 0.0821, 0.207, 0.8679], ["C", "2i", 0.1591, 0.8211, 0.4619], ["C", "2i", 0.1544, 0.9708, 0.7535], ["C", "2i", 0.2209, 0.1325, 0.1381], ["C", "2i", 0.2773, 0.1979, 0.7868], ["C", "2i", 0.2929, 0.4451, 0.2647], ["C", "2i", 0.3153, 0.0796, 0.7298], ["C", "2i", 0.3582, 0.3461, 0.1823], ["C", "2i", 0.4682, 0.9364, 0.3548], ["H", "2i", 0.0296, 0.0933, 0.5509], ["H", "2i", 0.0422, 0.348, 0.5869], ["H", "2i", 0.0913, 0.3197, 0.4623], ["H", "2i", 0.0544, 0.4881, 0.2734], ["H", "2i", 0.1665, 0.5672, 0.9672], ["H", "2i", 0.1825, 0.8797, 0.7083], ["H", "2i", 0.2329, 0.8958, 0.0453], ["H", "2i", 0.2579, 0.5929, 0.4881], ["H", "2i", 0.2699, 0.8487, 0.5233], ["H", "2i", 0.3011, 0.3999, 0.1137], ["H", "2i", 0.3658, 0.3892, 0.3313], ["H", "2i", 0.4117, 0.5339, 0.2509], ["H", "2i", 0.4024, 0.2825, 0.7694], ["H", "2i", 0.4077, 0.7051, 0.8246], ["O", "2i", 0.1526, 0.6587, 0.0026], ["O", "2i", 0.1784, 0.2363, 0.2014], ["O", "2i", 0.2029, 0.4282, 0.9072], ["O", "2i", 0.3699, 0.815, 0.3791], ["O", "2i", 0.3885, 0.1302, 0.0672], ["O", "2i", 0.389, 0.0471, 0.3964]], "relaxed_in": "r²SCAN+rVV10", "starting_structure": "a measured one from the Crystallography Open Database"}, "values": {"sites": {"C1": {"Vzz_1e21_V_per_m2": 2.19, "asymmetry": 0.58}, "C2": {"Vzz_1e21_V_per_m2": 3.75, "asymmetry": 0.77}, "C3": {"Vzz_1e21_V_per_m2": 0.6, "asymmetry": 0.28}, "C4": {"Vzz_1e21_V_per_m2": 4.33, "asymmetry": 0.22}, "C5": {"Vzz_1e21_V_per_m2": 2.12, "asymmetry": 0.68}, "C6": {"Vzz_1e21_V_per_m2": 5.13, "asymmetry": 0.11}, "C7": {"Vzz_1e21_V_per_m2": 3.85, "asymmetry": 0.08}, "C8": {"Vzz_1e21_V_per_m2": -3.26, "asymmetry": 0.93}, "C9": {"Vzz_1e21_V_per_m2": 3.89, "asymmetry": 0.07}, "C10": {"Vzz_1e21_V_per_m2": 0.59, "asymmetry": 0.04}, "C11": {"Vzz_1e21_V_per_m2": 2.12, "asymmetry": 0.63}, "C12": {"Vzz_1e21_V_per_m2": 4.92, "asymmetry": 0.1}, "C13": {"Vzz_1e21_V_per_m2": -3.21, "asymmetry": 0.97}, "H1": {"Vzz_1e21_V_per_m2": 2.72, "asymmetry": 0.06, "isotope": "2H", "quadrupole_coupling_size_MHz": 0.188, "highest_NQR_line_MHz": 0.144}, "H2": {"Vzz_1e21_V_per_m2": 2.81, "asymmetry": 0.03, "isotope": "2H", "quadrupole_coupling_size_MHz": 0.194, "highest_NQR_line_MHz": 0.147}, "H3": {"Vzz_1e21_V_per_m2": 2.83, "asymmetry": 0.02, "isotope": "2H", "quadrupole_coupling_size_MHz": 0.195, "highest_NQR_line_MHz": 0.148}, "H4": {"Vzz_1e21_V_per_m2": 2.81, "asymmetry": 0.03, "isotope": "2H", "quadrupole_coupling_size_MHz": 0.194, "highest_NQR_line_MHz": 0.147}, "H5": {"Vzz_1e21_V_per_m2": 2.25, "asymmetry": 0.16, "isotope": "2H", "quadrupole_coupling_size_MHz": 0.156, "highest_NQR_line_MHz": 0.123}, "H6": {"Vzz_1e21_V_per_m2": 2.85, "asymmetry": 0.03, "isotope": "2H", "quadrupole_coupling_size_MHz": 0.197, "highest_NQR_line_MHz": 0.149}, "H7": {"Vzz_1e21_V_per_m2": 2.67, "asymmetry": 0.02, "isotope": "2H", "quadrupole_coupling_size_MHz": 0.184, "highest_NQR_line_MHz": 0.139}, "H8": {"Vzz_1e21_V_per_m2": 2.83, "asymmetry": 0.03, "isotope": "2H", "quadrupole_coupling_size_MHz": 0.195, "highest_NQR_line_MHz": 0.148}, "H9": {"Vzz_1e21_V_per_m2": 2.63, "asymmetry": 0.07, "isotope": "2H", "quadrupole_coupling_size_MHz": 0.182, "highest_NQR_line_MHz": 0.139}, "H10": {"Vzz_1e21_V_per_m2": 2.75, "asymmetry": 0.08, "isotope": "2H", "quadrupole_coupling_size_MHz": 0.19, "highest_NQR_line_MHz": 0.146}, "H11": {"Vzz_1e21_V_per_m2": 2.82, "asymmetry": 0.03, "isotope": "2H", "quadrupole_coupling_size_MHz": 0.195, "highest_NQR_line_MHz": 0.147}, "H12": {"Vzz_1e21_V_per_m2": 2.87, "asymmetry": 0.01, "isotope": "2H", "quadrupole_coupling_size_MHz": 0.199, "highest_NQR_line_MHz": 0.15}, "H13": {"Vzz_1e21_V_per_m2": 2.91, "asymmetry": 0.02, "isotope": "2H", "quadrupole_coupling_size_MHz": 0.201, "highest_NQR_line_MHz": 0.152}, "H14": {"Vzz_1e21_V_per_m2": 2.7, "asymmetry": 0.08, "isotope": "2H", "quadrupole_coupling_size_MHz": 0.186, "highest_NQR_line_MHz": 0.144}, "O1": {"Vzz_1e21_V_per_m2": 12.5, "asymmetry": 0.11, "Vzz_axis": "at 45° to the line to its nearest atom, an H", "isotope": "17O", "quadrupole_coupling_size_MHz": 7.76, "highest_NQR_line_MHz": 2.32}, "O2": {"Vzz_1e21_V_per_m2": 15.1, "asymmetry": 0.37, "Vzz_axis": "at 35° to its shortest bond (to C)", "isotope": "17O", "quadrupole_coupling_size_MHz": 9.34, "highest_NQR_line_MHz": 2.73}, "O3": {"Vzz_1e21_V_per_m2": -12.8, "asymmetry": 0.42, "Vzz_axis": "at 86° to its shortest bond (to C)", "isotope": "17O", "quadrupole_coupling_size_MHz": 7.91, "highest_NQR_line_MHz": 2.3}, "O4": {"Vzz_1e21_V_per_m2": 14.9, "asymmetry": 0.36, "Vzz_axis": "at 33° to its shortest bond (to C)", "isotope": "17O", "quadrupole_coupling_size_MHz": 9.22, "highest_NQR_line_MHz": 2.7}, "O5": {"Vzz_1e21_V_per_m2": -15.2, "asymmetry": 0.03, "Vzz_axis": "at 90° to its shortest bond (to C)", "isotope": "17O", "quadrupole_coupling_size_MHz": 9.41, "highest_NQR_line_MHz": 2.82}, "O6": {"Vzz_1e21_V_per_m2": -15.0, "asymmetry": 0.01, "Vzz_axis": "at 89° to its shortest bond (to C)", "isotope": "17O", "quadrupole_coupling_size_MHz": 9.27, "highest_NQR_line_MHz": 2.78}}}, "ground_state": {"method": "r²SCAN+rVV10", "program": "dft", "energy_above_hull_meV_per_atom": 177, "magnetic_order": "none"}, "notes_on_the_results": {"notes": ["By Löwdin's projections, O2's p orbital along the axis of Vzz holds 1.28 electrons, and the two across it 1.71 each on average; O5's p orbital along the axis of Vzz holds 1.82 electrons, and the two across it 1.47 each on average; O6's p orbital along the axis of Vzz holds 1.82 electrons, and the two across it 1.47 each on average. These counts move charge from anions to cations, so they compare only between sites with like neighbours, and to about 0.03 electron. In our tests such counts followed large changes of a gradient, but not always those of about 10%.", "Where the asymmetry is near 1, Vzz's sign and axis say little.", "The remaining notes are on the crystal's structure and ground state.", "Its volume ends 6% smaller than in the measured structure from which it began. The calculation leaves out thermal and zero-point expansion."]}, "run_times": {"this_property": ["r²SCAN+rVV10 single point with electric field gradients (66 atoms, 64 k-points): 26 s on 16 vCPUs (Intel Xeon).", "r²SCAN+rVV10 single point (66 atoms, 64 k-points): 62 s on 16 vCPUs (Intel Xeon).", "Together these used 23 vCPU-minutes."]}}